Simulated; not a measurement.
{"formula": "Mo0.25Ta0.75Se2", "space_group": "P6_3/mmc", "property": "random alloy", "of": {"alloy": "Mo1-xTaxSe2", "x": 0.75}, "method": {"name": "r²SCAN+rVV10 on a special quasirandom cell of 48 atoms, at 0 K and without the entropy of mixing", "program": "The DFT code, and icet 4.0 for the arrangement", "known_error": "We have no test on such alloys, and in our tests on eight alloys of two metals, the mixing energy missed the measured or fitted one by 17 meV per atom on average, and by 48 in Cu–Au."}, "notes": ["In our tests on metals, r²SCAN made strong magnets' moments 14% too large on average, and gave moments to many that have no magnetic order, which can also shift a mixing energy.", "Without a U, r²SCAN's gap in a compound with moments on an open d shell can be several times too narrow, or missing.", "Spin–orbit coupling is left out, though it is strong on Ta, and can change or remove the moments, and with them the order and any gap.", "The cell holds only 4 Mo atoms, so it is a rough stand-in for a random alloy.", "The distances are means over each shared site's 6 nearest atoms.", "The formation energy is relative to bcc Mo, bcc Ta and trigonal Se."], "values": {"mixing_energy_meV_per_atom": 7.0, "interaction_parameter_eV_per_shared_site": 0.112, "formation_energy_eV_per_atom": -0.888, "net_spin_moment_μB_per_atom": null, "mean_sizes_of_spin_moments_in_atomic_spheres_μB": {"Mo": 0.2, "Ta": 0.12}, "density_g_per_cm3": 8.01, "volume_Å3_per_atom": 21.95, "volume_above_vegards_law_percent": -0.2, "mean_nearest_neighbour_distances_Å": {"Mo–Se": 2.56, "Ta–Se": 2.59}}, "structure": {"cell": {"a": 3.418, "c": 13.013}, "sites": [[{"Mo": 0.25, "Ta": 0.75}, "2c", "1/3", "2/3", 0.25], ["Se", "4f", "1/3", "2/3", 0.6224]], "relaxed_in": "r²SCAN+rVV10", "starting_structure": "one between the relaxed MoSe2 and TaSe2, both begun in the structure of MoSe2, which is a calculated one from the Materials Project"}, "ground_state": {"method": "r²SCAN+rVV10", "program": "dft", "energy_above_hull_meV_per_atom": 7}, "notes_on_the_results": {"notes": ["The cell has no gap in r²SCAN+rVV10, so HSE06 wasn't run.", "By a learned potential, MoSe2 would distort in this structure and gain 1 meV per atom. Its energy and volume leave that out, while the alloy's cell was free to distort, so the mixing energy may be too low, and the departure from Vegard's law may be the distortion's.", "The mixing energy takes the end members on the cell's own k-points, and would be 7.0 meV per atom with them on their usual meshes. In our tests on small cells of metals, the k-points left errors of up to 4 meV per atom in the mixing energy.", "The cell's spins were started in the antiferromagnetic order that was found for TaSe2. No other start was tried, so a lower state may exist, and a real alloy's spins may be disordered. The mixing energy is taken from each end member's own lowest state, which for MoSe2 has no moments.", "The cell's net moment of 0.04 μB per atom doesn't count as a value, since it depends on how this one arrangement shares the atoms between the two directions of spin.", "The structure is the supercell's average, in MoSe2's symmetry, and the atoms lie up to 0.11 Å from its sites. A learned potential took the relaxation's first steps, and DFT finished it."]}, "run_times": {"this_property": ["r²SCAN+rVV10 single point, 7 runs (6 atoms): from 10 s (300 k-points, light settings) to 21 s (300 k-points, spin-polarised, light settings) on 4 vCPUs, summing to 1.9 min.", "r²SCAN+rVV10 single point, 11 runs: from 10 s (12 atoms, 150 k-points, spin-polarised, light settings) to 4.3 min (48 atoms, 90 k-points, spin-polarised) on 16 vCPUs (AMD EPYC), summing to 13 min.", "r²SCAN+rVV10 relaxation, 3 runs (6 atoms): from 19 s (98 k-points, 2 steps) to 40 s (98 k-points, 7 steps) on 4 vCPUs (Intel Xeon), summing to 85 s.", "r²SCAN+rVV10 relaxation, 6 runs (spin-polarised): from 13 s (6 atoms, 363 k-points, 7 steps) to 5.1 min (48 atoms, 20 k-points, 6 steps) on 16 vCPUs (AMD EPYC), summing to 7.5 min.", "r²SCAN+rVV10 single point with band energies, 3 runs (6 atoms, 300 k-points): from 7 s (bands at 20 k-points) to 29 s (bands at 97 k-points) on 4 vCPUs (Intel Xeon), summing to 46 s.", "r²SCAN+rVV10 single point with band energies, 3 runs (24 atoms, 256 k-points, spin-polarised): from 58 s (bands at 18 k-points) to 98 s (bands at 79 k-points) on 16 vCPUs (AMD EPYC), summing to 4.0 min.", "The learned potential PET-MAD, first guess at the structure, which DFT may not use (6 atoms): 8 s on 4 vCPUs (AMD EPYC).", "The learned potential PET-OMat, relaxations of the shaken end members, with the choice of their supercell (48 atoms): 93 s on 4 vCPUs (Intel Xeon).", "icet and the learned potential PET-OMat, search for a special quasirandom structure, and its relaxation to start DFT from (48 atoms): 2.0 min on 4 vCPUs (Intel Xeon).", "r²SCAN+rVV10 relaxation, unconverged (48 atoms, 20 k-points, spin-polarised, 6 steps): 6.4 min on 16 vCPUs (AMD EPYC).", "Together these used 8.9 vCPU-hours.", "Its runs, timed or not, include those on its pure end members."]}}